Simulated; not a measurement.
{"formula": "SnGe2Te3", "space_group": "P-3m1", "property": "orbital make-up of the electronic states", "method": {"name": "r²SCAN+rVV10, with Löwdin's projections of the states", "program": "our DFT code", "known_error": "In our tests on 61 crystals, our DFT code and VASP agreed within 0.05 eV on a centre and 1 point on a share nine times in ten, but another choice of orbitals often changes a share by 10 to 60% of itself, and typically moves a centre by 0.1 eV, or by 0.3 for an early metal's d and 0.7 for a metal's p."}, "notes": ["Our DFT code projects the states on free atoms' orbitals, made orthogonal by Löwdin's method, and our own script averages over energy, so counts and shares are approximate.", "A shell's centre is the mean energy of the middle 80% of its filled states, over all its element's atoms, and its marks are the means around their 10% and 90% points. Its count includes its share of the bonds, so a formally empty shell has one too.", "Energies are from the valence-band top, and states are counted down to −17 eV. A shell may have gaps between its marks, so its centre is a mean and needn't be a level. Weight in a distant band can pull a mark far out, and the centre too.", "The shares of the highest filled and the lowest empty state are means over any states that are degenerate with them. Those within 0.3 eV can differ, since a flatter band nearby can outweigh that state.", "The rest of the states lies in shells that aren't named, such as most elements' outer s, or in no orbital, as between the atoms.", "These states are calculated without spin–orbit coupling, which would split Sn 5p and Te 5p, and could mix or swap the make-up of the band edges."], "caution": "The crystal's structure or ground state is in some doubt; see the notes after the results.", "structure": {"cell": {"a": 4.282, "c": 10.522}, "sites": [["Sn", "1a", 0, 0, 0], ["Ge", "2d", "1/3", "2/3", 0.3409], ["Te", "1b", 0, 0, 0.5], ["Te", "2d", "1/3", "2/3", 0.8185]], "relaxed_in": "r²SCAN+rVV10", "starting_structure": "a calculated one from the Open Quantum Materials Database"}, "values": {"filled_shells": {"Sn 5s": {"electrons_per_atom": 1.9, "centre_eV": -6.7, "lower_mark_eV": -10.1, "upper_mark_eV": -1.4}, "Sn 5p": {"electrons_per_atom": 2.0, "centre_eV": null, "lower_mark_eV": null, "upper_mark_eV": -1.7}, "Ge 4s": {"electrons_per_atom": 1.9, "centre_eV": -7.9, "lower_mark_eV": -11.4, "upper_mark_eV": -1.9}, "Ge 4p": {"electrons_per_atom": 2.2, "centre_eV": null, "lower_mark_eV": null, "upper_mark_eV": -1.7}, "Te 5s": {"electrons_per_atom": 1.8, "centre_eV": -11.83, "lower_mark_eV": -13.1, "upper_mark_eV": -7.1}, "Te 5p": {"electrons_per_atom": 4.2, "centre_eV": -3.45, "lower_mark_eV": -7.4, "upper_mark_eV": -1.3}}, "shares_within_0.3_eV_of_the_valence_band_top_percent": {"Te 5p": 45, "Ge 4p": 19, "Sn 5s": 16, "Ge 4s": 8, "Te 5s": 6, "Sn 5p": 4, "the rest": 3}, "shares_within_0.3_eV_of_the_conduction_band_bottom_percent": {"Ge 4p": 59, "Sn 5p": 28, "Te 5p": 5, "Te 5s": 3, "the rest": 3}, "shares_of_the_highest_filled_state_percent": {"Te 5p": 56, "Sn 5s": 19, "Ge 4s": 16, "Ge 4p": 5, "Te 5s": 2, "the rest": 3}, "shares_of_the_lowest_empty_state_percent": {"Ge 4p": 63, "Sn 5p": 33, "the rest": 3}}, "ground_state": {"method": "r²SCAN+rVV10", "program": "our DFT code", "energy_above_hull_meV_per_atom": 36, "magnetic_order": "none"}, "notes_on_the_results": {"notes": ["Part of Sn 5p lies far down, among the s bands, which pull its lower mark down to −11.5 eV, and can pull its centre too, which comes out at −4.36 eV, so neither is given as a value.", "Part of Ge 4p lies far down, among the s bands, which pull its lower mark down to −11.0 eV, and can pull its centre too, which comes out at −4.33 eV, so neither is given as a value.", "The remaining notes are on the crystal's structure and ground state.", "In r²SCAN+rVV10, a gap as narrow as this crystal's is often half the real one, or less."]}, "run_times": {"this_property": ["Our DFT code, r²SCAN+rVV10 single point with density of states (6 atoms, 192 k-points, 1,350-point k-mesh for the density of states): 10 s on 16 vCPUs (AMD EPYC)."]}}